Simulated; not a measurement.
{"formula": "K3NaOs2O8", "space_group": "P-3m1", "property": "refractive index and optical absorption", "method": {"name": "r²SCAN by independent particles, moved to HSE06's gap, without excitons, local fields, phonons or spin–orbit coupling", "program": "dft", "known_error": "We have no test on magnets, and in our tests on 54 other crystals with direct gaps over 1.2 eV, it missed the refractive index measured below the gap by 3% on average."}, "notes": ["In a magnet one shift for all transitions is crude, and those within an ion's own shell, which colour many such crystals, are missing. If p, d or f levels of Os form a band edge, spin–orbit coupling mixes them, which can brighten a weak or forbidden transition, though not one that parity forbids, and can shrink the spread between polarisations.", "Spin–orbit coupling, which is left out, may change the gap and this spectrum.", "The onsets share the error of HSE06's gap. In our one test on a magnet of a 4d or 5d metal HSE06's gap was about 2 eV wider than the measured one, and in 44 magnetic insulators of 3d metals it missed by 0.7 eV on average.", "The remaining notes are on the crystal's structure and ground state.", "With spin–orbit coupling a gap in r²SCAN is usually too narrow, so it needn't be nearer the real one than the gap without.", "The magnetic orders were compared without spin–orbit coupling, which is strong on Os, and can change which is lowest.", "r²SCAN can choose the wrong magnetic order, or give one to a crystal that really has none."], "caution": "Some of these results are doubtful; see the notes after them.", "structure": {"cell": {"a": 5.94, "c": 7.673}, "sites": [["K", "1a", 0, 0, 0], ["K", "2d", "1/3", "2/3", 0.3568], ["Na", "1b", 0, 0, 0.5], ["Os", "2d", "1/3", "2/3", 0.7953], ["O", "2d", "1/3", "2/3", 0.0256], ["O", "6i", 0.1744, 0.8256, 0.6973]], "relaxed_in": "r²SCAN", "starting_structure": "a calculated one, made by putting other elements into a structure from the Materials Project or the Crystallography Open Database and relaxing it with the learned potential PET-OMat"}, "values": {"refractive_index_at_long_wavelengths": 1.87, "electronic_permittivity": 3.48, "refractive_index_at_589_nm": 1.97, "refractive_index_at_589_nm_by_polarisation": {"across c": 1.95, "along c": 2.0}, "birefringence_at_long_wavelengths": 0.077, "birefringence_at_589_nm": 0.078, "abbe_number": null, "onset_of_direct_absorption_at_1_per_μm_eV": 2.5, "onset_above_band_gap_eV": 0.05, "onset_of_direct_absorption_at_10_per_μm_eV": 2.7, "direct_absorption_at_589_nm_per_μm": 0, "efficiency_of_an_ideal_solar_cell_0.5_μm_thick_by_direct_absorption_percent": 11.1}, "ground_state": {"method": "r²SCAN", "program": "dft", "energy_above_hull_meV_per_atom": 62, "magnetic_order": "antiferromagnetic"}, "notes_on_the_results": {"notes": ["Every transition is moved up by 1.21 eV, which makes the least direct gap 2.50 eV, as in HSE06. The band gap in HSE06 is 2.45 eV, and without phonons nothing is absorbed between the two.", "The transition across r²SCAN's least direct gap is weak: its Kane energy 2|p|²/m is 0.03 eV, as a mean over polarisations (0.05 across c and 0.00 along c). No transition at that point up to 3.0 eV higher has a mean Kane energy of 1 eV.", "Some polarisation reaches 1 per μm at 2.50 eV, and at 2.59 eV all of them do, a spread of 0.09 eV. By axis, it is first reached at 2.50 eV across c and 2.53 eV along c.", "Up to 9 eV, the mean ε₂, smoothed by 0.1 eV, has peaks of 1.3 at 2.7 eV, 1.2 at 3.6 eV, 3.7 at 5.7 eV and 5.0 at 7.0 eV.", "The mean index rises by 0.2061 from 656 to 486 nm, for an Abbe number of 4.7, which doesn't count, since the crystal absorbs at or near those wavelengths.", "Sunlight (AM1.5G) offers 6.8 mA/cm² above the band gap of 2.45 eV, of which a film 500 nm thick on a mirror, with no reflection at its front, absorbs 5.6. With only the radiative loss of a perfect absorber with that gap, a film's efficiency would be 11.1%.", "The order of its spins splits polarisations that the given structure makes alike, so the spread of the onsets is unsure, and the birefringence may owe something to that order.", "The remaining notes are on the crystal's structure and ground state.", "Without a U, the gap in r²SCAN of a compound with moments on an open d shell can be several times too narrow."]}, "run_times": {"this_property": ["HSE06 single point with band energies (28 atoms, 24 k-points, bands at 7 k-points, spin-polarised): 3.1 min on 16 vCPUs (Intel Xeon).", "r²SCAN single point with independent-particle optics (28 atoms, 144 k-points, 231 bands, k·p interpolation between the k-points, spin-polarised): 1.8 min on 16 vCPUs (AMD EPYC).", "r²SCAN single point with independent-particle optics (28 atoms, 144 k-points, 1 k-point for the optics, 58 empty bands, spin-polarised): 57 s on 16 vCPUs (Intel Xeon).", "Together these used 93 vCPU-minutes."]}}